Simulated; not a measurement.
{"material": "amorphous ErNbO₄ on Si₃Ge", "family": "amorphous insulators on silicon, germanium and other cubic channels", "design": {"channel": "Si3Ge", "host": "Nb", "guest": "Er", "share": 0.5, "nitrogen": 0}, "what": "one periodic stack of amorphous ErNbO₄ and Si₃Ge(001), with two interfaces", "formula": "Er19Nb19Ge24O92Si64", "method": "A stack is periodic, with two abrupt interfaces on Si₃Ge(001), and has no native oxide, interlayer, hydrogen or fixed charge. The insulator has just enough extra anions to take the electrons of the faces' cut bonds. The channel is an unstrained, ordered cell of eight atoms, and not a random alloy. The insulator was melted and quenched between the faces by the learned potential PET-MAD, with every mass set to 25 u, under restraints that keep the channel whole, its back bonds free of anions, the anions apart and the film unpolarised. Then r²SCAN relaxed it for up to about eight steps at one k-point, with the channel's inner planes held, and lined up the two sides by the potentials at their atoms. The insulator's edges are medians over 6 cells of the glass alone, which PET-MAD quenched and r²SCAN relaxed. They are from PBE0 with 1/ε∞ of exact exchange, in one snapshot of PET-MAD's zero-point and 300 K vibrations. The channel's edges are HSE06's at r²SCAN's lattice, with the valence edge raised as spin–orbit coupling raises r²SCAN's. The code is our DFT code, but for the channel's lattice and spin–orbit shift and the glass's ε∞, which are VASP's.", "check_against_measurements": {"summary": "This method failed its check, against internal photoemission from one group on 12 channels and photoemission from seven groups on silicon. Between channels, a change in the insulator's conduction edge over the channel's valence edge was 0.68 eV off (root mean square), where 0.5 was allowed and predicting no change gives 0.70. A change of insulator was 0.69 eV off for electrons, against 0.64, and 0.87 for holes, against 0.92. Without silica, both were about twice as far off as predicting no change. Against internal photoemission, the conduction edges of insulators other than silica lay 0.5 eV too low on silicon, on average, and 0.5 eV too high on germanium. Barriers for holes were 0.7 eV too high on average, and Al₂O₃'s and HfO₂'s on silicon 0.9 to 2.3 eV too high. Nine of the alloy channels weren't compared, SiGe among them. The channel's gap, which the barrier for electrons subtracts, is unchecked, as are the density, the permittivity and the bonds.", "properties": {}}, "known_limit": "Where our DFT code holds a lanthanide's 4f shell in the core, it uses pslibrary's PAW files with an added f projector. That projector was set by agreement with VASP, so a repeat in VASP isn't wholly independent.", "caveats": ["The potential feels no long-range field, and it sets where the ions near the interface end up, and so the interface's dipole. Melting eight pairs again in r²SCAN moved their mean barriers by up to 0.7 eV, and the standard errors leave that out.", "A stack has a gap if r²SCAN gives it over 0.3 eV at its one k-point. The others are averaged in, and the mean is unsound if they are the majority.", "The learned potential treated Er as Y. DFT has Er with its 4f shell in the core, so the edges leave out any 4f levels.", "By our own rule, a cell is partly crystallised if its cations' strongest Bragg peak is over half a perfect crystal's. Glassy ones have 0.15 to 0.4 of it, and some lie between.", "The hybrid's gaps of these glasses can miss those of real films by about 2 eV either way. Silica's is 9.9 eV against a measured 8.9 (Afanas'ev and Stesmans, 2000)."], "this_stack": {"electron_barrier_ev": 0.818, "hole_barrier_ev": 3.63, "r2scan_gap_at_one_k_point_ev": 0.262}, "mean_of_all_stacks": {"electron_barrier_ev": 0.683, "hole_barrier_ev": 3.765, "percent_with_a_gap": 60.0}, "partly_crystallised": false, "strongest_bragg_peak_of_the_cations": 0.224, "mean_atom_of_the_channel_faces": {"bonds_to_insulator_anions": 2.0, "bonds_to_insulator_cations": 0.0, "bonds_along_the_face": 0.0, "share_with_under_four_bonds": 0.0}, "largest_force_left_ev_angstrom": 0.442, "quench_ps": 13.8, "structure_from_learned_potential": {"lattice_angstrom": [[10.99, 0.0, 0.0], [0.0, 10.99, 0.0], [0.0, 0.0, 33.351]], "sites_fractional": [["Si", 0.0311, 0.0346, 0.4186], ["Si", 0.2225, 0.2491, 0.4157], ["Si", 0.9832, 0.4815, 0.4125], ["Si", 0.2788, 0.7717, 0.4136], ["Si", 0.4732, 0.9788, 0.4115], ["Si", 0.7811, 0.278, 0.4223], ["Si", 0.507, 0.5347, 0.4172], ["Si", 0.7186, 0.7303, 0.4207], ["Ge", 0.1167, 0.3734, 0.369], ["Si", 0.3697, 0.1327, 0.3748], ["Ge", 0.1235, 0.8791, 0.376], ["Si", 0.3807, 0.6344, 0.3698], ["Ge", 0.6211, 0.3748, 0.3801], ["Si", 0.8796, 0.1329, 0.3766], ["Ge", 0.6199, 0.8681, 0.3732], ["Si", 0.8696, 0.631, 0.3767], ["Si", 0.9949, 0.2457, 0.329], ["Ge", 0.2498, 0.0031, 0.331], ["Si", 0.9977, 0.7505, 0.333], ["Ge", 0.2515, 0.5026, 0.3301], ["Si", 0.5003, 0.2516, 0.3331], ["Ge", 0.7522, 0.0021, 0.3334], ["Si", 0.5025, 0.7514, 0.3278], ["Ge", 0.7482, 0.5003, 0.333], ["Si", 0.1236, 0.1264, 0.2883], ["Si", 0.3764, 0.3736, 0.2883], ["Si", 0.1236, 0.6264, 0.2883], ["Si", 0.3764, 0.8736, 0.2883], ["Si", 0.6236, 0.1264, 0.2883], ["Si", 0.8764, 0.3736, 0.2883], ["Si", 0.6236, 0.6264, 0.2883], ["Si", 0.8764, 0.8736, 0.2883], ["Si", 0.9986, 0.0014, 0.2481], ["Si", 0.2514, 0.2486, 0.2481], ["Si", 0.9986, 0.5014, 0.2481], ["Si", 0.2514, 0.7486, 0.2481], ["Si", 0.4986, 0.0014, 0.2481], ["Si", 0.7514, 0.2486, 0.2481], ["Si", 0.4986, 0.5014, 0.2481], ["Si", 0.7514, 0.7486, 0.2481], ["Ge", 0.1236, 0.3736, 0.2069], ["Si", 0.3764, 0.1264, 0.2069], ["Ge", 0.1236, 0.8736, 0.2069], ["Si", 0.3764, 0.6264, 0.2069], ["Ge", 0.6236, 0.3736, 0.2069], ["Si", 0.8764, 0.1264, 0.2069], ["Ge", 0.6236, 0.8736, 0.2069], ["Si", 0.8764, 0.6264, 0.2069], ["Si", 0.9986, 0.2486, 0.1648], ["Ge", 0.2514, 0.0014, 0.1648], ["Si", 0.9986, 0.7486, 0.1648], ["Ge", 0.2514, 0.5014, 0.1648], ["Si", 0.4986, 0.2486, 0.1648], ["Ge", 0.7514, 0.0014, 0.1648], ["Si", 0.4986, 0.7486, 0.1648], ["Ge", 0.7514, 0.5014, 0.1648], ["Si", 0.1236, 0.1264, 0.1236], ["Si", 0.3764, 0.3736, 0.1236], ["Si", 0.1236, 0.6264, 0.1236], ["Si", 0.3764, 0.8736, 0.1236], ["Si", 0.6236, 0.1264, 0.1236], ["Si", 0.8764, 0.3736, 0.1236], ["Si", 0.6236, 0.6264, 0.1236], ["Si", 0.8764, 0.8736, 0.1236], ["Si", 0.0014, 0.9983, 0.0826], ["Si", 0.2539, 0.2485, 0.0823], ["Si", 0.9964, 0.5005, 0.0862], ["Si", 0.2533, 0.7511, 0.0834], ["Si", 0.4954, 0.0041, 0.0831], ["Si", 0.7492, 0.2529, 0.0826], ["Si", 0.4992, 0.4982, 0.0829], ["Si", 0.7447, 0.7598, 0.0855], ["Ge", 0.1123, 0.3696, 0.0453], ["Si", 0.3838, 0.1294, 0.0393], ["Ge", 0.1342, 0.8769, 0.0406], ["Si", 0.3791, 0.6279, 0.0433], ["Ge", 0.6231, 0.3765, 0.0393], ["Si", 0.8759, 0.1271, 0.0438], ["Ge", 0.617, 0.8778, 0.042], ["Si", 0.8767, 0.6367, 0.0509], ["Si", 0.0137, 0.2289, 0.0018], ["Ge", 0.2418, 0.0229, 0.9949], ["Si", 0.0152, 0.7294, 0.0082], ["Ge", 0.2183, 0.5215, 0.008], ["Si", 0.5207, 0.2353, 0.9962], ["Ge", 0.7362, 0.0202, 0.0005], ["Si", 0.5174, 0.7318, 0.0021], ["Ge", 0.7447, 0.5355, 0.006], ["O", 0.7872, 0.0471, 0.5262], ["O", 0.5398, 0.0071, 0.7814], ["Er", 0.8628, 0.3272, 0.8336], ["Nb", 0.5493, 0.3337, 0.709], ["O", 0.58, 0.7062, 0.6609], ["O", 0.3632, 0.3085, 0.5626], ["Er", 0.8268, 0.2547, 0.5307], ["O", 0.6178, 0.3284, 0.6523], ["O", 0.63, 0.6427, 0.9875], ["O", 0.4819, 0.507, 0.9283], ["O", 0.4594, 0.783, 0.9622], ["O", 0.1501, 0.3244, 0.6344], ["Er", 0.2669, 0.0638, 0.8836], ["Nb", 0.3546, 0.4043, 0.9221], ["O", 0.9436, 0.3046, 0.7737], ["O", 0.1486, 0.9672, 0.7613], ["O", 0.9871, 0.3457, 0.5427], ["O", 0.6292, 0.2641, 0.5403], ["Nb", 0.1148, 0.6679, 0.5575], ["O", 0.6426, 0.5709, 0.7709], ["Nb", 0.8796, 0.8133, 0.9197], ["O", 0.6414, 0.1558, 0.9808], ["O", 0.0974, 0.8339, 0.6762], ["O", 0.1018, 0.6229, 0.9889], ["Nb", 0.0844, 0.8914, 0.8072], ["O", 0.4742, 0.1667, 0.6136], ["Nb", 0.7475, 0.7175, 0.6829], ["O", 0.8831, 0.3862, 0.4314], ["O", 0.4163, 0.2073, 0.6925], ["O", 0.6163, 0.6254, 0.4331], ["Nb", 0.5186, 0.9088, 0.8316], ["O", 0.4363, 0.4698, 0.6898], ["Er", 0.0907, 0.1741, 0.7655], ["Nb", 0.5587, 0.4683, 0.8175], ["O", 0.8901, 0.2476, 0.6564], ["O", 0.007, 0.0596, 0.8175], ["O", 0.5503, 0.04, 0.4459], ["O", 0.4401, 0.7941, 0.8687], ["Nb", 0.6636, 0.0169, 0.7344], ["O", 0.2022, 0.5381, 0.5253], ["O", 0.9297, 0.9358, 0.888], ["Nb", 0.4291, 0.0718, 0.6603], ["O", 0.9572, 0.4451, 0.6871], ["O", 0.7977, 0.9953, 0.9527], ["O", 0.7061, 0.4022, 0.7145], ["O", 0.4645, 0.3638, 0.7593], ["Er", 0.9657, 0.4717, 0.9209], ["Nb", 0.0601, 0.2992, 0.6788], ["O", 0.8609, 0.5188, 0.8134], ["O", 0.1642, 0.616, 0.7138], ["O", 0.1208, 0.133, 0.9939], ["O", 0.4355, 0.0575, 0.8503], ["O", 0.7267, 0.7623, 0.9031], ["O", 0.8421, 0.5205, 0.9662], ["O", 0.6515, 0.8107, 0.7294], ["O", 0.0743, 0.5208, 0.4496], ["O", 0.4116, 0.6827, 0.7241], ["Er", 0.2413, 0.8039, 0.7249], ["O", 0.0705, 0.5906, 0.6037], ["O", 0.3059, 0.7264, 0.6504], ["O", 0.9127, 0.8394, 0.8165], ["O", 0.8215, 0.3701, 0.8978], ["Nb", 0.4375, 0.6176, 0.6556], ["O", 0.2748, 0.5092, 0.881], ["O", 0.1859, 0.1505, 0.5612], ["O", 0.5635, 0.002, 0.6839], ["O", 0.3036, 0.9607, 0.6806], ["Nb", 0.2168, 0.3716, 0.8422], ["Nb", 0.7864, 0.3864, 0.6494], ["O", 0.2387, 0.4455, 0.961], ["O", 0.7676, 0.7906, 0.4612], ["O", 0.7691, 0.383, 0.5959], ["Nb", 0.2395, 0.5173, 0.4682], ["O", 0.7484, 0.2304, 0.4668], ["O", 0.9402, 0.8003, 0.9738], ["O", 0.2784, 0.2668, 0.893], ["O", 0.3402, 0.9941, 0.609], ["O", 0.2102, 0.7901, 0.5791], ["O", 0.2737, 0.0104, 0.9442], ["O", 0.8108, 0.0104, 0.711], ["O", 0.4441, 0.2853, 0.9587], ["O", 0.6553, 0.3237, 0.813], ["O", 0.2445, 0.3438, 0.4543], ["O", 0.4082, 0.8144, 0.7905], ["O", 0.2436, 0.2265, 0.8107], ["Er", 0.5454, 0.3509, 0.589], ["O", 0.4314, 0.5852, 0.7979], ["Er", 0.0244, 0.6381, 0.6708], ["O", 0.2444, 0.687, 0.4532], ["O", 0.4605, 0.5347, 0.6095], ["Er", 0.609, 0.1053, 0.5009], ["Er", 0.8588, 0.4752, 0.7493], ["O", 0.0584, 0.3688, 0.8627], ["Nb", 0.3493, 0.1352, 0.5665], ["O", 0.9475, 0.6718, 0.8963], ["Er", 0.8779, 0.8909, 0.5013], ["Er", 0.9598, 0.9903, 0.6678], ["Nb", 0.2155, 0.8874, 0.6292], ["Er", 0.2904, 0.4886, 0.7409], ["O", 0.6727, 0.9563, 0.8544], ["O", 0.4278, 0.0623, 0.5258], ["O", 0.1901, 0.8962, 0.851], ["O", 0.4342, 0.3706, 0.8409], ["Nb", 0.835, 0.0059, 0.8336], ["O", 0.6288, 0.7767, 0.8104], ["O", 0.7688, 0.0451, 0.7855], ["O", 0.2122, 0.4932, 0.8036], ["O", 0.4129, 0.5125, 0.4555], ["O", 0.9854, 0.9784, 0.4599], ["O", 0.8247, 0.1483, 0.8656], ["O", 0.3732, 0.878, 0.429], ["Er", 0.4868, 0.1992, 0.8], ["Er", 0.1552, 0.3478, 0.5675], ["O", 0.867, 0.6636, 0.7205], ["O", 0.9538, 0.2791, 0.9608], ["Er", 0.2933, 0.6844, 0.832], ["O", 0.7819, 0.5686, 0.6542], ["O", 0.9872, 0.7475, 0.5361], ["Nb", 0.5382, 0.7104, 0.7634], ["O", 0.1312, 0.1407, 0.4312], ["O", 0.0583, 0.1356, 0.6998], ["O", 0.6136, 0.1841, 0.7362], ["O", 0.1612, 0.3378, 0.724], ["O", 0.8458, 0.8184, 0.6552], ["Er", 0.7905, 0.6791, 0.8369], ["O", 0.1553, 0.7436, 0.7885], ["Er", 0.5475, 0.6851, 0.912], ["O", 0.0869, 0.9836, 0.6177], ["O", 0.6228, 0.5632, 0.8582], ["Er", 0.7971, 0.1981, 0.9273]]}, "structure_after_r2scan": {"lattice_angstrom": [[10.99, 0.0, 0.0], [0.0, 10.99, 0.0], [0.0, 0.0, 33.351]], "sites_fractional": [["Si", 0.0302, 0.0291, 0.4146], ["Si", 0.2191, 0.2466, 0.4114], ["Si", 0.9817, 0.4798, 0.4084], ["Si", 0.2822, 0.7699, 0.4102], ["Si", 0.471, 0.9825, 0.4071], ["Si", 0.7815, 0.2734, 0.4189], ["Si", 0.5073, 0.5342, 0.4135], ["Si", 0.7188, 0.7314, 0.4167], ["Ge", 0.1149, 0.373, 0.3659], ["Si", 0.3673, 0.1343, 0.3722], ["Ge", 0.1241, 0.8749, 0.3743], ["Si", 0.3823, 0.6339, 0.3672], ["Ge", 0.6197, 0.3718, 0.3795], ["Si", 0.8789, 0.1298, 0.3749], ["Ge", 0.6193, 0.8704, 0.3713], ["Si", 0.8698, 0.6323, 0.3752], ["Si", 0.993, 0.2432, 0.3276], ["Ge", 0.249, 0.002, 0.3297], ["Si", 0.9975, 0.7497, 0.3316], ["Ge", 0.2521, 0.5028, 0.3289], ["Si", 0.4999, 0.2514, 0.3318], ["Ge", 0.7526, 0.002, 0.3316], ["Si", 0.5035, 0.7521, 0.3264], ["Ge", 0.7476, 0.4993, 0.3326], ["Si", 0.1236, 0.1264, 0.2883], ["Si", 0.3764, 0.3736, 0.2883], ["Si", 0.1236, 0.6264, 0.2883], ["Si", 0.3764, 0.8736, 0.2883], ["Si", 0.6236, 0.1264, 0.2883], ["Si", 0.8764, 0.3736, 0.2883], ["Si", 0.6236, 0.6264, 0.2883], ["Si", 0.8764, 0.8736, 0.2883], ["Si", 0.9986, 0.0014, 0.2481], ["Si", 0.2514, 0.2486, 0.2481], ["Si", 0.9986, 0.5014, 0.2481], ["Si", 0.2514, 0.7486, 0.2481], ["Si", 0.4986, 0.0014, 0.2481], ["Si", 0.7514, 0.2486, 0.2481], ["Si", 0.4986, 0.5014, 0.2481], ["Si", 0.7514, 0.7486, 0.2481], ["Ge", 0.1236, 0.3736, 0.2069], ["Si", 0.3764, 0.1264, 0.2069], ["Ge", 0.1236, 0.8736, 0.2069], ["Si", 0.3764, 0.6264, 0.2069], ["Ge", 0.6236, 0.3736, 0.2069], ["Si", 0.8764, 0.1264, 0.2069], ["Ge", 0.6236, 0.8736, 0.2069], ["Si", 0.8764, 0.6264, 0.2069], ["Si", 0.9986, 0.2486, 0.1648], ["Ge", 0.2514, 0.0014, 0.1648], ["Si", 0.9986, 0.7486, 0.1648], ["Ge", 0.2514, 0.5014, 0.1648], ["Si", 0.4986, 0.2486, 0.1648], ["Ge", 0.7514, 0.0014, 0.1648], ["Si", 0.4986, 0.7486, 0.1648], ["Ge", 0.7514, 0.5014, 0.1648], ["Si", 0.1236, 0.1264, 0.1236], ["Si", 0.3764, 0.3736, 0.1236], ["Si", 0.1236, 0.6264, 0.1236], ["Si", 0.3764, 0.8736, 0.1236], ["Si", 0.6236, 0.1264, 0.1236], ["Si", 0.8764, 0.3736, 0.1236], ["Si", 0.6236, 0.6264, 0.1236], ["Si", 0.8764, 0.8736, 0.1236], ["Si", 0.0022, 0.9974, 0.0812], ["Si", 0.254, 0.2475, 0.081], ["Si", 0.9963, 0.4995, 0.0848], ["Si", 0.2506, 0.7541, 0.0824], ["Si", 0.4958, 0.0024, 0.0819], ["Si", 0.7498, 0.2516, 0.0818], ["Si", 0.4967, 0.4987, 0.0824], ["Si", 0.7456, 0.7589, 0.0843], ["Ge", 0.1121, 0.3671, 0.0423], ["Si", 0.3808, 0.124, 0.0367], ["Ge", 0.1324, 0.8764, 0.0363], ["Si", 0.3745, 0.6287, 0.0422], ["Ge", 0.6201, 0.3748, 0.0385], ["Si", 0.8774, 0.1264, 0.0413], ["Ge", 0.6152, 0.8748, 0.0391], ["Si", 0.8745, 0.6343, 0.0483], ["Si", 0.0139, 0.2267, 0.9979], ["Ge", 0.2406, 0.0246, 0.9876], ["Si", 0.0127, 0.7248, 0.0048], ["Ge", 0.2165, 0.522, 0.0054], ["Si", 0.5232, 0.2288, 0.9956], ["Ge", 0.7374, 0.0173, 0.9981], ["Si", 0.5087, 0.7302, 0.999], ["Ge", 0.7345, 0.5362, 0.0051], ["O", 0.794, 0.0336, 0.5206], ["O", 0.5434, 0.9716, 0.7709], ["Er", 0.8723, 0.3287, 0.8333], ["Nb", 0.5628, 0.3101, 0.7026], ["O", 0.611, 0.6625, 0.6544], ["O", 0.3632, 0.2764, 0.5579], ["Er", 0.8253, 0.236, 0.5261], ["O", 0.6175, 0.3035, 0.6455], ["O", 0.6192, 0.6387, 0.9835], ["O", 0.4978, 0.488, 0.9225], ["O", 0.4491, 0.7722, 0.9575], ["O", 0.157, 0.313, 0.6323], ["Er", 0.2758, 0.0652, 0.8748], ["Nb", 0.365, 0.3934, 0.922], ["O", 0.9534, 0.2996, 0.774], ["O", 0.1157, 0.9389, 0.749], ["O", 0.9928, 0.3105, 0.5401], ["O", 0.6274, 0.2368, 0.535], ["Nb", 0.1133, 0.6518, 0.5563], ["O", 0.6519, 0.5468, 0.76], ["Nb", 0.8598, 0.8158, 0.9187], ["O", 0.6434, 0.1534, 0.9766], ["O", 0.1242, 0.7888, 0.6765], ["O", 0.0951, 0.6155, 0.9839], ["Nb", 0.0745, 0.8745, 0.8005], ["O", 0.4841, 0.1356, 0.6073], ["Nb", 0.7707, 0.6981, 0.6792], ["O", 0.8814, 0.3842, 0.4267], ["O", 0.4308, 0.1824, 0.6848], ["O", 0.6165, 0.6262, 0.4284], ["Nb", 0.514, 0.8842, 0.8246], ["O", 0.4479, 0.4473, 0.6884], ["Er", 0.0844, 0.1639, 0.7641], ["Nb", 0.572, 0.4484, 0.8122], ["O", 0.905, 0.2707, 0.6459], ["O", 0.988, 0.0458, 0.8079], ["O", 0.5495, 0.051, 0.4398], ["O", 0.4393, 0.768, 0.8613], ["Nb", 0.6733, 0.991, 0.7295], ["O", 0.2016, 0.5287, 0.5223], ["O", 0.9115, 0.9243, 0.8817], ["Nb", 0.4445, 0.0429, 0.6556], ["O", 0.9945, 0.4286, 0.6975], ["O", 0.7934, 0.9882, 0.9486], ["O", 0.7187, 0.3861, 0.7043], ["O", 0.478, 0.3222, 0.7541], ["Er", 0.9493, 0.4739, 0.922], ["Nb", 0.0701, 0.286, 0.678], ["O", 0.8609, 0.5154, 0.8105], ["O", 0.2037, 0.5853, 0.712], ["O", 0.1183, 0.1342, 0.9833], ["O", 0.4406, 0.0387, 0.839], ["O", 0.7078, 0.7631, 0.9017], ["O", 0.8184, 0.5151, 0.962], ["O", 0.6693, 0.7868, 0.7227], ["O", 0.076, 0.5184, 0.4449], ["O", 0.4391, 0.6792, 0.7137], ["Er", 0.2621, 0.7715, 0.7255], ["O", 0.0711, 0.5802, 0.6037], ["O", 0.3274, 0.6992, 0.6413], ["O", 0.9052, 0.8271, 0.811], ["O", 0.8168, 0.3641, 0.8948], ["Nb", 0.4551, 0.5923, 0.6525], ["O", 0.2987, 0.4943, 0.8735], ["O", 0.1919, 0.1138, 0.5598], ["O", 0.5879, 0.981, 0.6768], ["O", 0.323, 0.9305, 0.6787], ["Nb", 0.2068, 0.3601, 0.8436], ["Nb", 0.7823, 0.3813, 0.6404], ["O", 0.2493, 0.4546, 0.9568], ["O", 0.7664, 0.7941, 0.4575], ["O", 0.7517, 0.3774, 0.587], ["Nb", 0.2388, 0.5135, 0.4652], ["O", 0.753, 0.2219, 0.4634], ["O", 0.9414, 0.7928, 0.9686], ["O", 0.2887, 0.2634, 0.8888], ["O", 0.3516, 0.9636, 0.6062], ["O", 0.207, 0.7796, 0.5755], ["O", 0.2734, 0.013, 0.936], ["O", 0.8293, 0.9771, 0.715], ["O", 0.4447, 0.2747, 0.957], ["O", 0.691, 0.3232, 0.8007], ["O", 0.244, 0.3409, 0.4496], ["O", 0.4089, 0.7828, 0.7832], ["O", 0.2063, 0.2069, 0.817], ["Er", 0.5435, 0.3216, 0.5837], ["O", 0.4415, 0.5533, 0.7879], ["Er", 0.0486, 0.602, 0.6716], ["O", 0.2461, 0.6829, 0.4491], ["O", 0.4701, 0.5021, 0.6075], ["Er", 0.6152, 0.0838, 0.4965], ["Er", 0.8554, 0.4573, 0.7481], ["O", 0.0527, 0.3815, 0.8647], ["Nb", 0.3577, 0.1017, 0.5626], ["O", 0.9209, 0.6669, 0.8933], ["Er", 0.8862, 0.8783, 0.4975], ["Er", 0.998, 0.9432, 0.6825], ["Nb", 0.2282, 0.8581, 0.6284], ["Er", 0.3058, 0.4425, 0.7398], ["O", 0.6666, 0.9362, 0.8459], ["O", 0.4362, 0.0321, 0.5212], ["O", 0.1778, 0.9219, 0.8411], ["O", 0.4735, 0.3299, 0.8335], ["Nb", 0.8295, 0.0043, 0.83], ["O", 0.6326, 0.7539, 0.8038], ["O", 0.746, 0.0605, 0.785], ["O", 0.2209, 0.4671, 0.7998], ["O", 0.4126, 0.508, 0.4513], ["O", 0.9877, 0.9678, 0.4557], ["O", 0.8182, 0.1432, 0.863], ["O", 0.3743, 0.8789, 0.4249], ["Er", 0.5493, 0.1739, 0.7939], ["Er", 0.1578, 0.3066, 0.5661], ["O", 0.8874, 0.6421, 0.7168], ["O", 0.9485, 0.2809, 0.9574], ["Er", 0.3077, 0.6472, 0.8247], ["O", 0.8277, 0.5499, 0.6487], ["O", 0.9889, 0.729, 0.5319], ["Nb", 0.5542, 0.6874, 0.7563], ["O", 0.1294, 0.1365, 0.4263], ["O", 0.0352, 0.1294, 0.6986], ["O", 0.6304, 0.1614, 0.7276], ["O", 0.1871, 0.2954, 0.7222], ["O", 0.8631, 0.808, 0.6542], ["Er", 0.7937, 0.671, 0.8381], ["O", 0.1635, 0.7302, 0.7877], ["Er", 0.5392, 0.6736, 0.9109], ["O", 0.0994, 0.9607, 0.6267], ["O", 0.6238, 0.5521, 0.8521], ["Er", 0.7951, 0.1977, 0.9263]]}, "definitions": "The barrier for holes is the channel's valence edge less the insulator's, and that for electrons is the insulator's conduction edge less the channel's. By our own rule, the glass's valence edge passes over one filled level for every 20 anions, which in oxides usually puts it 0.2 to 0.7 eV under the highest, and with nitrogen can put it further. Its conduction edge passes over up to as many empty levels that are spread over fewer than ten atoms.", "run_times": ["r²SCAN and HSE06 on the channel's crystal in our DFT code (8 atoms): 120 s on 16 vCPUs (Intel Xeon).", "melt, quench and vibrations of the glass with PET-MAD, 6 runs (102 atoms): 1,194 to 3,096 s each on 4 vCPUs (AMD EPYC, Intel Xeon).", "r²SCAN relaxation of the glass in our DFT code, 6 runs (102 atoms): 363 to 1,024 s each on 16 vCPUs (AMD EPYC, Intel Xeon).", "levels of the glass in our DFT code, once with HSE06 and twice with dielectric-dependent PBE0, 6 runs (102 atoms): 298 to 572 s each on 16 vCPUs (AMD EPYC, Intel Xeon).", "melt and quench of the insulator on the channel with PET-MAD, 10 runs (218 atoms): 620 to 1,267 s each on 16 vCPUs (AMD EPYC, Intel Xeon).", "r²SCAN relaxation of the stack in our DFT code, 10 runs (218 atoms): 246 to 762 s each on 16 vCPUs (AMD EPYC, Intel Xeon)."]}